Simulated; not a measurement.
{"formula": "Ba3Au2Zn3", "space_group": "Cmcm", "property": "relaxed structure and formation energy", "method": {"name": "r²SCAN", "program": "dft", "known_error": "On alloys and other crystals with few anions or none in our tests, it missed measured formation enthalpies by 0.05 eV per atom and volumes by 1.5% on average. Its competing phases and elements may have used any of our builds. Put on one zero, their energies agreed within 0.13 meV per atom in nine of ten, but about one magnetic run in fifty ended in another state."}, "notes": ["A learned potential took the relaxation's first steps, and DFT finished it. No distortion of lower symmetry was looked for, except any that an order of spins or orbitals brings, so the crystal may be unstable against one.", "The values with spin–orbit coupling rest on a further run, with no atom moved. All the others leave it out.", "The hull is built from a list of measured and predicted phases of these elements, in the same method. Most of those were relaxed by a learned potential and then loosely by DFT, which in a few left the potential's cell as it was.", "In our tests the cohesive energies of 22 transition metals missed by 0.4 eV per atom on average, and a compound carries its elements' errors in proportion.", "The states at the Fermi level are averaged over about 0.1 eV.", "A label such as Ba1 counts that element's sites, in the structure's order.", "The formation energy is relative to bcc Ba, fcc Au and hcp Zn.", "Our list of phases has no other structure of this formula, so none was compared."], "values": {"formation_energy_eV_per_atom": -0.481, "energy_above_hull_meV_per_atom": 36, "cohesive_energy_eV_per_atom": 2.65, "band_gap_eV": 0.0, "states_at_fermi_level_per_eV_per_atom": 0.74, "unenhanced_sommerfeld_coefficient_mJ_per_K2_per_mol_of_atoms": 1.75, "density_g_per_cm3": 6.95, "volume_Å3_per_atom": 29.92, "magnetic_order": "none", "formation_energy_with_spin_orbit_eV_per_atom": -0.488, "band_gap_with_spin_orbit_eV": 0.0, "states_at_fermi_level_with_spin_orbit_per_eV_per_atom": 0.7, "dimensions_of_bonding": 3, "is_polar": false, "nearest_neighbours_Å": {"Zn–Zn": 2.6, "Au–Zn": 2.69, "Ba–Zn": 3.35, "Ba–Au": 3.4}, "neighbours": {"Ba1": "5 Zn (2 at 3.35, 2 at 3.39 and 1 at 3.57 Å), 4 Au at 3.40 Å and 6 Ba (4 at 4.40 and 2 at 4.41 Å)", "Ba2": "4 Au (2 at 3.44, 1 at 3.52 and 1 at 3.58 Å), 7 Zn at 3.46 to 3.73 Å and 3 Ba (2 at 4.40 and 1 at 4.41 Å)", "Au": "3 Zn (2 at 2.69 and 1 at 2.76 Å) and 6 Ba at 3.40 to 3.58 Å", "Zn1": "2 Au at 2.76 Å (115° apart) and 7 Ba (2 at 3.35, 1 at 3.57 and 4 at 3.73 Å)", "Zn2": "1 Zn at 2.60 Å, 2 Au at 2.69 Å and 6 Ba at 3.39 to 3.54 Å"}, "lowest_mixture_of_other_formulas": [{"formula": "BaZn5", "space_group": "Cmcm", "share_of_atoms": 0.45, "formation_energy_eV_per_atom": -0.26, "structure_is_from": "the Materials Project"}, {"formula": "BaAu", "space_group": "Pnma", "share_of_atoms": 0.3, "formation_energy_eV_per_atom": -0.789, "structure_is_from": "the Materials Project"}, {"formula": "Ba3Au2", "space_group": "R-3", "share_of_atoms": 0.25, "formation_energy_eV_per_atom": -0.657, "structure_is_from": "the Materials Project"}], "energy_above_that_mixture_meV_per_atom": 36}, "structure": {"cell": {"a": 4.604, "b": 12.019, "c": 17.307}, "sites": [["Ba", "4c", 0, 0.0706, 0.25], ["Ba", "8f", 0, 0.3583, 0.0914], ["Au", "8f", 0, 0.351, 0.6157], ["Zn", "4c", 0, 0.7734, 0.25], ["Zn", "8f", 0, 0.0754, 0.0539]], "relaxed_in": "r²SCAN", "before_relaxation": {"source": "a calculated one from the Alexandria database", "space_group": "Cmcm", "cell": {"a": 4.677, "b": 12.085, "c": 17.412}, "sites": [["Ba", "4c", 0, 0.0747, 0.25], ["Ba", "8f", 0, 0.3607, 0.0917], ["Au", "8f", 0, 0.3482, 0.6153], ["Zn", "4c", 0, 0.7794, 0.25], ["Zn", "8f", 0, 0.0772, 0.0535]]}}, "notes_on_the_results": {"notes": ["The relaxed crystal is itself among the listed phases, one from Alexandria.", "No lower state came from starting with parallel or opposed spins."]}, "run_times": {"relaxation_and_ground_state": ["The learned potential PET-MAD, first guess at the structure, which DFT may not use (16 atoms): 15 s on 4 vCPUs (AMD EPYC).", "r²SCAN single point, 2 runs (16 atoms): 25 s (96 k-points, light settings) and 37 s (24 k-points, spin-polarised) on 4 vCPUs (Intel Xeon).", "r²SCAN single point, 9 runs: from 16 s (16 atoms, 96 k-points, spin-polarised, light settings) to 58 s (32 atoms, 48 k-points, spin-polarised, light settings) on 16 vCPUs, summing to 4.2 min.", "r²SCAN relaxation (16 atoms, 96 k-points, 5 steps): 16 s on 16 vCPUs (AMD EPYC).", "r²SCAN single point with band energies (16 atoms, 120 k-points, bands at 112 k-points): 23 s on 16 vCPUs (AMD EPYC).", "r²SCAN single point with density of states (16 atoms, 54 k-points, 432-point k-mesh for the density of states): 18 s on 16 vCPUs (AMD EPYC).", "r²SCAN+SOC single point with density of states (16 atoms, 54 k-points, 432-point k-mesh for the density of states): 60 s on 16 vCPUs (AMD EPYC).", "Together these used 1.7 vCPU-hours."]}}